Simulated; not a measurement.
{"formula": "Na6TiI8", "space_group": "R-3m", "property": "refractive index and optical absorption", "method": {"name": "r²SCAN+U+rVV10 by independent particles, moved to HSE06's gap, without excitons, local fields, phonons or spin–orbit coupling", "program": "dft", "known_error": "We have no test on magnets, and in our tests on 54 other crystals with direct gaps over 1.2 eV, it missed the refractive index measured below the gap by 3% on average."}, "notes": ["In a magnet one shift for all transitions is crude, and those within an ion's own shell, which colour many such crystals, are missing. If p, d or f levels of I form a band edge, spin–orbit coupling mixes them, which can brighten a weak or forbidden transition, though not one that parity forbids, and can shrink the spread between polarisations.", "The onsets share the error of HSE06's gap. In our tests on 44 magnetic insulators of 3d metals, HSE06 missed the measured gap, mostly an edge of absorption, by 0.7 eV on average, and was usually too wide.", "The remaining notes are on the crystal's structure and ground state.", "In our tests on five chlorides and bromides, the gap in r²SCAN with a U was up to 1.5 eV too narrow.", "r²SCAN+U+rVV10 can choose the wrong magnetic order, or give one to a crystal that really has none.", "With a U, an order of the d orbitals can distort a crystal far more than it really does."], "caution": "The crystal's structure or ground state is in some doubt; see the notes after the results.", "structure": {"cell": {"a": 8.987, "c": 21.893}, "sites": [["Na", "9d", 0.5, 0, 0.5], ["Na", "9e", 0.5, 0, 0], ["Ti", "3a", 0, 0, 0], ["I", "6c", 0, 0, 0.2499], ["I", "18h", 0.1572, 0.8428, 0.0783]], "relaxed_in": "r²SCAN+U+rVV10 (U = 1.4 eV on Ti)", "starting_structure": "a calculated one, made by putting other elements into a structure from the Materials Project or the Crystallography Open Database and relaxing it with the learned potential PET-OMat"}, "values": {"refractive_index_at_long_wavelengths": 1.87, "electronic_permittivity": 3.51, "refractive_index_at_589_nm": 1.92, "abbe_number": 24, "onset_of_direct_absorption_at_1_per_μm_eV": 4.23, "onset_above_band_gap_eV": 1.44, "onset_of_direct_absorption_at_10_per_μm_eV": 5.16, "direct_absorption_at_589_nm_per_μm": 0, "efficiency_of_an_ideal_solar_cell_0.5_μm_thick_by_direct_absorption_percent": 0.6}, "ground_state": {"method": "r²SCAN+U+rVV10", "program": "dft", "energy_above_hull_meV_per_atom": 10, "magnetic_order": "ferromagnetic", "kind_of_order_is_decided_in_this_method": false}, "notes_on_the_results": {"notes": ["Every transition is moved up by 0.51 eV, which makes the least direct gap 2.88 eV, as in HSE06. The band gap in HSE06 is 2.79 eV, and without phonons nothing is absorbed between the two.", "The transition across r²SCAN+U+rVV10's least direct gap, at Γ, is forbidden or nearly so: its Kane energy 2|p|²/m is under 0.01 eV. The first transition at that point whose mean Kane energy is 1 eV or more lies 2.13 eV higher.", "Direct absorption that is under 1 per μm, but can still matter in a thick piece, begins at the least direct gap of 2.88 eV.", "Some polarisation reaches 1 per μm at 4.18 eV, and at 4.29 eV all of them do, a spread of 0.12 eV. By axis, it is first reached at 4.29 eV across c and 4.18 eV along c.", "Up to 10 eV, the mean ε₂, smoothed by 0.1 eV, has peaks of 8.0 at 7.5 eV and 6.4 at 9.0 eV.", "Sunlight (AM1.5G) offers 3.2 mA/cm² above the band gap of 2.79 eV, of which a film 500 nm thick on a mirror, with no reflection at its front, absorbs 0.3 by direct transitions. With only the radiative loss of a perfect absorber with that gap, a film's efficiency would be 0.6%.", "The remaining notes are on the crystal's structure and ground state.", "The crystal's structure is within 0.1 Å of space group Fm-3m.", "The crystal's relaxation began in space group Fm-3m with 15 atoms in the primitive cell, and didn't keep that symmetry.", "The magnetic order is undecided, since the lowest states are too close to rank with confidence. The spins lie 9.0 Å or more apart and hardly couple, so they would be paramagnetic at all but the lowest temperatures.", "The gap depends on the order: in r²SCAN+U+rVV10 and on the same k-points, another state, with opposed spins and no net moment, has a gap that is 0.07 eV wider."]}, "run_times": {"this_property": ["HSE06 single point with band energies (15 atoms, 16 k-points, bands at 2 k-points, spin-polarised): 85 s on 16 vCPUs (Intel Xeon).", "r²SCAN+U+rVV10 single point with independent-particle optics (15 atoms, 128 k-points, 195 bands, k·p interpolation between the k-points, spin-polarised): 2.1 min on 16 vCPUs (Intel Xeon).", "r²SCAN+U+rVV10 single point with independent-particle optics (15 atoms, 128 k-points, 1 k-point for the optics, 36 empty bands, spin-polarised): 78 s on 16 vCPUs (Intel Xeon).", "Together these used 78 vCPU-minutes."]}}